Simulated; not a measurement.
{"fragment": "CH3CCHCCH2", "formula": "C5H6", "face": "CoAl(110)", "about": "Part of a network of reactions for the thermal atomic layer deposition of CoAl on itself. The slab was cut from the crystal at rev-vdW-DF2's lattice (a = 2.839 Å), and is 6.2 Å thick, with its lowest 50% of atoms held and Al and Co outermost. It's the face that NiAl and RhAl have lowest in rev-vdW-DF2, and its surface energy is 5% above that of CoAl's own lowest, (210), at the middle of the film's range of chemical potentials. In rev-vdW-DF2's tests of this slab with Cl, CO and an adatom, a finer k-mesh than the energies' moved an energy of adsorption by up to 0.02 eV (0.8%), a wider cell (where the site was the same) by 0.006 eV (0.3%), and more held layers by 0.04 eV (1.9%), where the percentages are of those energies' mean size. The clean slab has no moment in rev-vdW-DF2, but r²SCAN+rVV10 has a magnetic state that is 41 meV an atom lower, which isn't used.", "method": "Plane-wave PAW DFT. rev-vdW-DF2 made the structures and vibrations, from starts that learned potentials proposed, and r²SCAN+rVV10, optB88-vdW and RPBE are single points on those structures. optB88-vdW is close kin to rev-vdW-DF2, so their agreement shows little, and RPBE has no dispersion, so it binds large fragments too weakly. A star marks what is adsorbed. Each fragment is alone in its cell on a clean face, where a film that grows is crowded and rough. Energies are electronic, with no zero-point energy unless they say so. The slab is Al32Co32, with its lowest 32 atoms held, in a cell of 0.91 nm² by 22.5 Å, with a dipole correction. Its k-mesh is 2×2 shifted for structures and 3×3 shifted for energies, which are extrapolated from a Gaussian smearing of 0.2 eV. Each energy had a search for lower electronic states. rev-vdW-DF2's also tested for a magnet, and the other methods have spin only where it found one. Free molecules and solids were relaxed in rev-vdW-DF2 too, in cells and meshes of their own, and each method has one cutoff for them and the slab. Atoms count as bonded within 1.22 times the sum of their covalent radii plus 0.1 Å, and hollows of different stacking aren't told apart. Wavenumbers are with the slab held still, so by the reduced mass the stretch of a bond to one of its atoms is too low, by up to about half where that atom is much the lighter.", "search": "The learned potential PET-MAD relaxed 112 starts, which were made by docking it at random sites. It then tried 96 changes to the lowest. Another learned potential relaxed 144 more starts. DFT relaxed 5 of the proposed structures.", "known_errors": ["Against 9 binding energies of H, O and small molecules on Ru, Rh and Ir, derived from measurements, the mean absolute error was 0.33 eV (29% of the mean size) in rev-vdW-DF2, 0.49 (43%) in r²SCAN+rVV10, 0.33 (29%) in optB88-vdW and 0.29 (25%) in RPBE. In rev-vdW-DF2, all of them were too strong. RPBE's error is mostly that of NH₃ and two alkanes, which it binds too weakly or not at all. In rev-vdW-DF2, 7 differences between them of over 0.2 eV (0.61 on average) were 25% off, and 100% had the right sign. So rev-vdW-DF2 missed our pass mark (0.2 eV and 25%, with differences under 50% off and 85% right in sign). Trends between faces are barely tested. No measured case had a halogen, a precursor or a large ligand, or was on Mo or a compound.", "A random 75 early fragments were searched again, about three times as hard and from another seed. In rev-vdW-DF2 that found a state over 0.1 eV lower (3% of a mean formation energy) in 6 of them, by at most 0.8 eV. The larger ones among them had had about 50 to 65 starts on PET-MAD, where later ones have 112."], "first_starts_that_became_something_else_on_PET-MAD": {"CH3CCCCH2* + H*": 1, "cyclo[C(CH2)C(CH3)CH]*": 1, "CH3CCH2CCH*": 1, "cyclo[C(C)C(CH3)CH]* + 2 H*": 1, "others": 1}, "formation_energy_eV": {"reaction": "5 CH4(g) → CH3CCHCCH2* + 7 H2(g)", "rev-vdW-DF2": 4.48, "r²SCAN+rVV10": 4.9, "optB88-vdW": 4.56, "RPBE": 6.19, "range": "1.71 eV, 34% of their mean size (0.42 eV without RPBE)", "signs": "agree"}, "in_rev-vdW-DF2": {"bonded": "C to 1 Co; C to 1 Al and 2 Co; C to 1 Al; C to 1 Al and 1 Co", "bonds_to_the_slab_Å": {"C1–Co(s)": [2.04], "C4–Co(s)": [1.92, 2.21], "C4–Al(s)": [2.17], "C5–Al(s)": [2.32], "C7–Co(s)": [1.97], "C7–Al(s)": [2.3]}, "own_bonds_Å": {"C1–C4": 1.46, "C4–C5": 1.47, "C5–C7": 1.4, "C7–C8": 1.52}, "bader_charge_e": -1.32, "bader_charges_e": {"C1": -0.21, "C4": -0.55, "C5": -0.16, "C7": -0.46, "C8": 0.03}, "work_function_eV": {"clean": 5.0, "with_it": 4.39}, "d_band_centre_of_the_bonded_atoms_when_clean_eV": -0.72, "largest_move_of_a_slab_atom_Å": 0.22, "wavenumbers_cm-1": "56 98 155 181 215 248 338 365 390 428 529 563 695 789 928 941 959 989 1018 1089 1176 1244 1327 1354 1408 1429 1434 2872 2911 2958 2973 2978 3009", "poses_and_their_eV_above_it_on_the_structures_mesh": [["C to 1 Co; C to 1 Al and 2 Co; C to 1 Al; C to 1 Al and 1 Co", 0.0], ["C to 1 Co (×3); C to 1 Al and 2 Co; C to 1 Al and 1 Co; H to 1 Co", 0.05], ["C to 1 Al and 2 Co; H to 1 Co; C to 1 Al and 1 Co; C to 1 Al; C to 1 Co", 0.11], ["C to 1 Co (×2); C to 2 Al and 1 Co", 0.12], ["C to 1 Co; C to 1 Al and 2 Co; C to 2 Al and 1 Co (×2)", 0.18]], "structure_Å": "C1 0.00 0.00 1.84; H2 -1.04 0.25 2.12; H3 0.69 0.41 2.61; C4 0.25 -1.34 1.34; C5 1.16 -2.22 2.09; H6 1.31 -1.92 3.13; C7 1.88 -3.33 1.65; C8 2.67 -4.02 2.76; H9 3.75 -3.77 2.70; H10 2.31 -3.70 3.75; H11 2.59 -5.11 2.69; Co(s) 0.71 0.32 -0.05; Al(s) 1.74 -1.89 -0.13; Co(s) -0.81 -1.84 -0.18; Co(s) 2.39 -4.16 -0.07"}, "run_times": ["a search for a fragment's poses with the learned potential PET-MAD (75 atoms): 656 s on 16 vCPUs (AMD EPYC).", "relaxations with a learned potential, and not DFT (75 atoms): 18 s on one shared H100.", "rev-vdW-DF2 relaxation of a slab, 6 runs (64 to 75 atoms): 17 to 187 s each on 16 vCPUs (AMD EPYC).", "rev-vdW-DF2 single point on a slab, with a search for lower electronic states, 4 runs (64 to 75 atoms): 11 to 659 s each on 16 vCPUs (AMD EPYC).", "r²SCAN+rVV10 single point on a slab, with a search for lower electronic states, 2 runs (64 to 75 atoms): 62 to 95 s each on 16 vCPUs (AMD EPYC).", "optB88-vdW single point on a slab, with a search for lower electronic states, 2 runs (64 to 75 atoms): 23 to 53 s each on 16 vCPUs (AMD EPYC).", "RPBE single point on a slab, with a search for lower electronic states, 2 runs (64 to 75 atoms): 15 to 19 s each on 16 vCPUs (AMD EPYC).", "rev-vdW-DF2 force constants of an adsorbate by finite differences in the DFT code, 2 runs (75 atoms): 332 to 463 s each on 16 vCPUs (AMD EPYC)."]}